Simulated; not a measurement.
{"formula": "Sr8PtSi2O14", "space_group": "C2", "property": "point defect", "of": {"defect": "Sr on Pt's site"}, "method": {"name": "r²SCAN supercell at one k-point, searched from several starting structures in PBEsol, corrected for its size, and set against HSE06's band edges", "program": "VASP 6.6.1, with our DFT code for the band edges and the permittivity, and pydefect 0.10.1 for the correction", "known_error": "This sort of defect wasn't checked systematically, but donors' levels deeper than 0.1 eV were 0.4 eV from measured ones on average, and anion vacancies' 0.6 eV, and localised holes were up to 0.8 eV too deep; formation energies were 0.5 eV off for Schottky and Frenkel pairs, nearly all in halides, and a like calculation of neutral oxygen vacancies was 0.8 eV off."}, "notes": ["Charges from 0 to −2 were calculated, in a supercell of 100 atoms whose images lie 10.1 Å apart. There, at one mean-value k-point, away from Γ, VASP relaxed ten defect structures with PBEsol, and then, with r²SCAN, the best at each charge that the defect held. A relaxation stops, often at its first step in the second functional, once it is predicted to gain under 4 meV more in the first or 8 meV in the second, and that gain is counted. One that runs out of steps may have up to 50 meV left. The size correction (after Kumagai and Oba) uses a static permittivity of 12.1 to 19.3 by axis.", "This Sr has no valence electron left to give once the defect's charge is −2, so at 0 the further holes are on the host's atoms. Only the nearest neighbours are listed, so longer bonds may be left out. In such a compound of Pt, HSE06's gap may be too wide as well as too narrow, and the levels' depths err with it. The edges' error also passes into the formation energies of charged states, and of those with a shallow or localised carrier.", "The remaining notes are on the crystal's structure and ground state.", "In our tests on compounds of Rh, Ir, Pd, Pt or Au with oxygen or a halogen, the gap in r²SCAN was typically 30 to 50% narrower than HSE06's, which may itself be too wide."], "caution": "Some of these results are doubtful; see the notes after them.", "structure": {"cell": {"a": 18.93, "b": 5.729, "c": 7.183, "beta": 110.54}, "sites": [["Sr", "4c", 0.0225, 0, 0.8007], ["Sr", "4c", 0.0924, 0.4808, 0.4596], ["Sr", "4c", 0.167, 0.5014, 0.9956], ["Sr", "4c", 0.1852, 0.9958, 0.292], ["Pt", "2a", 0, 0.5003, 0], ["Si", "4c", 0.1712, 0.9787, 0.7063], ["O", "4c", 0.0383, 0.5033, 0.7598], ["O", "4c", 0.0802, 0.261, 0.1414], ["O", "4c", 0.0799, 0.7381, 0.1406], ["O", "4c", 0.0874, 0.0205, 0.541], ["O", "4c", 0.1737, 0.0283, 0.9315], ["O", "4c", 0.1974, 0.7086, 0.6965], ["O", "4c", 0.2302, 0.1551, 0.6565]], "relaxed_in": "r²SCAN", "starting_structure": "a calculated one from the Materials Project"}, "values": {"host_band_gap_eV": 4.03, "stable_charges": [0, -1, -2], "further_charges_may_be_stable": true, "transition_levels": [{"charges": "0/-1", "above_valence_band_eV": null, "below_conduction_band_eV": null}, {"charges": "-1/-2", "above_valence_band_eV": 1.48, "below_conduction_band_eV": 2.55, "kind": "hole localised at the defect"}], "formation_energy_with_fermi_level_at_valence_band_top_eV": {"0": 4.62, "-1": 5.09, "-2": 6.57}, "formation_energy_with_fermi_level_in_mid_gap_eV": 2.53, "growth_for_these_energies": {"favours_the_defect": "most", "chemical_potentials_from_elements_at_0_K_eV": {"Sr": -4.85, "Pt": -1.37}, "in_equilibrium_with": ["O₂ gas at 1000 K and 1 bar", "solid Sr₄PtO₆ from the Materials Project", "solid SrO from the Materials Project"]}, "opposite_growth": {"chemical_potentials_from_elements_at_0_K_eV": {"Sr": -5.12, "Pt": -0.3}, "in_equilibrium_with": ["solid Sr₄PtO₆ from the Materials Project", "solid Sr₃Pt₂O₆ (structure by analogy)"], "adds_to_formation_energy_eV": 1.34}, "unpaired_electrons": {"0": 0, "-1": 1, "-2": 0}, "capture_of_a_carrier": {"charge_before": -1, "captures": "electron", "zero_phonon_line_eV": 2.55, "relaxation_energy_eV": 1.42, "mean_phonon_energy_meV": 43, "huang_rhys_factor": 33.1, "classical_barrier_to_nonradiative_capture_eV": 0.23, "emission_peak_if_radiative_eV": 1.13, "emission_width_at_300_K_eV": 0.71}}, "ground_state": {"method": "r²SCAN", "program": "our DFT code", "energy_above_hull_meV_per_atom": 3, "magnetic_order": "none"}, "notes_on_the_results": {"notes": ["Aligned by the mean electrostatic potential, HSE06's valence-band top lies 0.89 eV below r²SCAN's, and its conduction-band bottom 0.47 eV above r²SCAN's, whose gap is 2.67 eV with the supercell's settings. These values leave out spin–orbit coupling, which narrows the ground state's gap by 0.10 eV. Unless it is said below, a deep level stays put while those edges move, so its depth changes by that edge's shift.", "The level (0/−1) isn't settled, since if the localised hole comes out too deep, it comes out too near the valence band. The crossing (0/−2) doesn't depend on that, and lies 0.97 eV above the valence-band top. At the level (−1/−2) the hole is localised on a pair of O that were 2.99 Å apart. Its energy is taken from the orbital that it empties, in the distorted cell with that orbital filled, since r²SCAN would spread it out, and moves with the valence-band top from r²SCAN to HSE06.", "At a charge of −2, it has 6 O at 2.29 to 2.44 Å, where Pt had 6 O at 2.02 to 2.09 Å. At a charge of 0, it has 6 O at 2.30 to 2.45 Å, where Pt had 6 O at 2.02 to 2.09 Å, and lies 0.4 Å off the site, and 4 O atoms have moved 0.8 to 1.0 Å off their sites, and two O have formed a bond of 1.53 Å. At a charge of −1 the defect has the localised hole. It is shared by two O, which close from 2.99 to 2.43 Å and hold 49% and 37% of its orbital.", "These energies put the crystal 3 meV per atom above its competing phases of other formulas, which is within the functional's error, so it is taken as level with them, which narrows the chemical potentials' range or fixes them.", "At a charge of −1 the defect can capture an electron from the conduction-band bottom, which frees 2.55 eV. The atoms then move, by 6.9 amu^½ Å in mass-weighted distance, and give 1.42 eV to phonons, so the emission peaks at 1.13 eV. Of that relaxation, 0.36 eV is the correction for the cell's size, mostly for the ions' polarisation beyond it. The motion and its forces are only those within the cell. By the forces that set off that motion, the phonons' mean energy is 43 meV, and so the Huang–Rhys factor is 33. That makes the band 0.58 eV wide at half its height in the cold, and 0.71 eV at 300 K. The two states' parabolas cross 0.23 eV up, which is the classical barrier to capture without light. Any error in HSE06's gap passes into these energies. Stiff modes rule the phonons' mean energy, so the Huang–Rhys factor is a lower bound. The electron is taken from its band's edge, though by this method it first traps itself in this crystal, by 1.55 eV, which would lower the zero-phonon line by as much. In our tests in GaN, this method's emission peaks were 0.15 to 0.9 eV too low.", "At a charge of −2 at least one starting structure didn't settle, or rearranged the whole cell, and is left out. No run was made at a positive charge, since the search stops where PBEsol shows no level of the defect's own for more holes, so such a state isn't ruled out.", "By this method a hole also traps itself in the perfect crystal, by 0.72 eV, so no more than the rest of its depth binds it to the defect.", "These numbers aren't settled, and are only for information. Counted from the valence-band top, the runs put the level (0/−1) at 0.47 eV.", "O₂ is taken as no richer than at 1000 K and 1 bar, and all else is at 0 K. With the Fermi level less than 0.75 eV below the conduction-band bottom its energy is below zero, so it would form until it had pushed the Fermi level back."]}, "run_times": {"this_property": ["Our DFT code, r²SCAN single point (25 atoms, 24 k-points): 17 s on 4 vCPUs (AMD EPYC).", "Our DFT code, HSE06 single point with band energies (25 atoms, 36 k-points, bands at 3 k-points): 3.5 min on 16 vCPUs (AMD EPYC).", "Our DFT code, r²SCAN single point with band energies (25 atoms, 48 k-points, bands at 4 k-points): 38 s on 4 vCPUs (AMD EPYC).", "Our DFT code, r²SCAN DFPT Γ-point phonons, permittivity and Born charges with their ground state (25 atoms, 48 k-points, further k-points of its own for the field's response): 2.1 min on 16 vCPUs (AMD EPYC).", "pydefect, finite-size charge corrections, 17 runs: 2 to 7 s each on 4 vCPUs, summing to 57 s.", "Its runs, timed or not, include those on the perfect crystal, and any on an element, but not those behind its hull of competing phases."]}}